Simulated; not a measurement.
{"formula": "LiHg2Cl5", "space_group": "P1", "property": "spin–orbit splittings at the band edges", "method": {"name": "r²SCAN with spin–orbit coupling", "program": "dft", "known_error": "In our tests on 11 semiconductors with no atom heavier than tellurium, r²SCAN's split-off energies were typically 5% under the measured ones (in Carrier and Wei, arXiv:cond-mat/0403409), while its gaps are usually too narrow, and its spin splittings have had only one test against measurement (Sakano et al., arXiv:1205.3005)."}, "notes": ["The bands, and so the gap, were made self-consistent with spin–orbit coupling, with no atom moved.", "Coordinates of k are in the reciprocal axes of the conventional cell.", "The remaining notes are on the crystal's structure and ground state.", "The gap of a halide in r²SCAN+rVV10 is typically 25 to 35% too narrow, by our tests."], "caution": "The crystal's structure or ground state is in some doubt; see the notes after the results.", "structure": {"cell": {"a": 4.98, "b": 6.559, "c": 6.567, "alpha": 85.17, "beta": 74.46, "gamma": 72.1}, "sites": [["Li", "1a", 0, 0, 0], ["Hg", "1a", 0.4782, 0.4762, -0.0018], ["Hg", "1a", 0.5053, 0.0024, 0.5159], ["Cl", "1a", -0.0469, 0.3642, 0.7834], ["Cl", "1a", 0.0221, 0.6522, 0.2114], ["Cl", "1a", 0.2297, 0.7731, 0.6489], ["Cl", "1a", 0.7688, 0.2307, 0.3521], ["Cl", "1a", 0.4947, 0.0231, 0.9883]], "relaxed_in": "r²SCAN+rVV10", "starting_structure": "a calculated one from the Alexandria database"}, "values": {"r²SCAN_gap_without_the_coupling_eV": 2.83, "r²SCAN_gap_with_the_coupling_eV": 2.83, "valence_top_at": "near k = (0.48, 0.49, 0.53)", "conduction_bottom_at": "Γ", "valence_spin_splitting_meV": 3, "valence_spin_splitting_coefficient_α_eV_Å": 0.05, "conduction_spin_splitting_meV": 0, "conduction_spin_splitting_coefficient_α_eV_Å": "under 0.05"}, "ground_state": {"method": "r²SCAN+rVV10", "program": "dft", "energy_above_hull_meV_per_atom": 54, "magnetic_order": "none"}, "notes_on_the_results": {"notes": ["Without the coupling, neither edge is a threefold level that lies clear of the other bands, so no split-off energy is given.", "Spins at the valence edge: the band's two branches lie 3.0 meV apart. The edge lies 0.050 Å⁻¹ from the zone-boundary point k = (0.5, 0.5, 0.5), where time reversal makes them meet, and under 1 meV higher than the band there. Near that point they part by 2αk, with a linear coefficient α of 0.05 eV Å roughly along [1 −3 2], under 0.05 roughly along [0 1 1], and next to nothing at right angles to both. The spins mix Rashba's pattern with a radial one. Their component along any one axis makes up at most 62% of their squared length, with each direction of k weighted by its splitting squared. Rashba's pattern makes up 16% of the spins' squared length, with the same weights.", "Spins at the conduction edge: the band's two branches lie within 1 meV of each other. Near Γ they have no splitting that is linear in k, or one with a coefficient under 0.05 eV Å. The fit gives about 0.024, which is too small to be resolved here.", "The remaining notes are on the crystal's structure and ground state.", "The crystal's relaxation moved far from the starting structure."]}, "run_times": {"this_property": ["r²SCAN single point (8 atoms, 60 k-points): 11 s on 4 vCPUs (Intel Xeon).", "r²SCAN single point (8 atoms, 240 k-points): 9 s on 16 vCPUs (Intel Xeon).", "r²SCAN single point with band energies (8 atoms, 60 k-points, bands at 196 k-points): 16 s on 16 vCPUs (Intel Xeon).", "r²SCAN single point with band energies (8 atoms, 60 k-points, bands at 29 k-points): 14 s on 4 vCPUs (Intel Xeon).", "r²SCAN+SOC single point with band energies (8 atoms, 60 k-points, with a search for the band edges over many further k-points): 47 s on 16 vCPUs (Intel Xeon).", "Together these used 21 vCPU-minutes."]}}